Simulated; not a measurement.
{"formula": "CsTlAgBr6", "space_group": "C2", "property": "magnetic ground state among collinear orders", "method": {"name": "r²SCAN+rVV10", "program": "dft", "known_error": "On insulators without a U in our tests, it told rightly whether a magnet has a net moment or is an antiferromagnet in 124 of 135, missed measured ordered moments by 0.4 μB on average, and gave an order to 9 of 22 that really have none. Its competing phases and elements may have used any of our builds. Put on one zero, their energies agreed within 0.13 meV per atom in nine of ten, but about one magnetic run in fifty ended in another state."}, "notes": ["The moments are spins alone, and a site's is that within a sphere whose radius is about 0.4 of its atom's shortest bond.", "A label such as Br1 counts that element's sites, in the structure's order.", "The values with spin–orbit coupling rest on a further run, with no atom moved and the spins started along c. All the others leave it out.", "Without a U, the gap in r²SCAN+rVV10 of a compound with moments on an open d shell can be several times too narrow."], "caution": "Some of these results are doubtful; see the notes after them.", "values": {"magnetic_order": "antiferromagnetic", "kind_of_order_is_decided_in_this_method": true, "net_moment_μB_per_formula_unit": 0.0, "site_moments_μB": {"Ag": [0.32, -0.32], "Br1": [0.13, -0.13], "Br3": [0.12, -0.12]}, "with_spin_orbit": {"sizes_of_spin_moments_μB": {"Ag": 0.31}}, "without_it_on_the_same_k_points": {"sizes_of_spin_moments_μB": {"Ag": 0.32}}, "list_of_orders": [{"order": "the ground state's order (spins opposed in half of the Ag–Ag pairs at 6.88 Å and none at 8.03 Å)", "energy_meV_per_magnetic_atom": -1.7}, {"order": "spins opposed in half of the Ag–Ag pairs at 6.88 Å and all at 8.03 Å", "energy_meV_per_magnetic_atom": -1.4}, {"order": "spins opposed in all of the Ag–Ag pairs at 6.88 Å and all at 8.03 Å", "energy_meV_per_magnetic_atom": -1.0}, {"order": "spins opposed in none of the Ag–Ag pairs at 6.88 Å and all at 8.03 Å", "energy_meV_per_magnetic_atom": -0.5}, {"order": "parallel spins", "energy_meV_per_magnetic_atom": 0}]}, "structure": {"cell": {"a": 7.454, "b": 11.573, "c": 8.034, "beta": 95.46}, "sites": [["Cs", "2a", 0, 0, 0], ["Tl", "2b", 0, 0.3454, 0.5], ["Ag", "2b", 0, 0.6963, 0.5], ["Br", "4c", 0.1273, 0.5338, 0.6998], ["Br", "4c", 0.1822, 0.2107, 0.7257], ["Br", "4c", 0.1895, 0.8505, 0.6764]], "relaxed_in": "r²SCAN+rVV10", "starting_structure": "a calculated one from the Alexandria database"}, "ground_state": {"method": "r²SCAN+rVV10", "program": "dft", "energy_above_hull_meV_per_atom": 80}, "notes_on_the_results": {"notes": ["By their coarse meshes of k-points, the list's energies can be several meV off.", "Spins are opposed in half of the Ag–Ag pairs at 6.88 Å and in all at 7.45 Å. The spins form alternating (110) layers, 6.2 Å apart. With its spins parallel, the net moment is 1.00 μB per formula unit, which counts the spin outside the spheres too.", "This is the lowest state found from seven collinear starts. The list's distances and energies, per Ag, are from rougher runs with fewer k-points, on the structure relaxed from parallel spins. With the full k-points, and relaxed only where that promised a gain, this state lies 1.7 meV per Ag below parallel spins. Relaxing this order promised next to no gain, so its structure is the one to which the parallel start relaxed. The list leaves out further states, from −0.4 up."]}}